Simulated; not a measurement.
{"formula": "Fe2CoGaC", "space_group": "C2/m", "property": "magnetocrystalline anisotropy and orbital moments", "method": {"name": "r²SCAN with spin–orbit coupling, in the projected form, by second variation, summed by tetrahedra, without the spins' canting", "program": "dft", "known_error": "On 20 ferromagnetic metals in our tests, given their measured structures and orders, it had the measured easy direction for 16 and the anisotropy constant within a factor of two for 10, but another order can reverse its sign. r²SCAN has no unique form for spins that can tilt. On 60 random magnets with small cells, in the DFT code but with smearing, older PAW data and coarser k-meshes, the spin–orbit part in its multicollinear form, which we trust less, differed from the projected form's by a median of 21%, and had the other sign for 6."}, "notes": ["An element's sites are numbered as they come in the structure.", "The remaining notes are on the crystal's structure and ground state.", "r²SCAN puts the magnetic metals Cr, Fe and Co too low in energy beside many of their compounds, so one that has been made can seem unstable, most of all where that element is among its competing phases.", "r²SCAN can give a metal moments that are too large, or that the real one lacks, and can choose the wrong order."], "caution": "The crystal's structure or ground state is in some doubt; see the notes after the results.", "structure": {"cell": {"a": 5.564, "b": 5.226, "c": 3.78, "beta": 91.55}, "sites": [["Fe", "4e", 0.25, 0.25, 0], ["Co", "2c", 0, 0, 0.5], ["Ga", "2d", 0, 0.5, 0.5], ["C", "2a", 0, 0, 0]], "relaxed_in": "r²SCAN", "starting_structure": "a calculated one from the Alexandria database"}, "values": {"anisotropy_constant_MJ_per_m3": 0.83, "anisotropy_energy_meV_per_magnetic_atom": 0.095, "easy_axis": "[1 0 0.09]", "hard_axis": "b", "direction_is_clear_of_the_k_point_error": true, "orbital_moments_μB": {"spins along [1 0 0.09]": {"Fe": 0.054, "Co": 0.051}, "spins along [−0.02 0 1]": {"Fe": 0.036, "Co": 0.07}}}, "ground_state": {"method": "r²SCAN", "program": "dft", "energy_above_hull_meV_per_atom": 202, "magnetic_order": "antiferromagnetic", "kind_of_order_is_decided_in_this_method": false}, "notes_on_the_results": {"notes": ["In the calculated order, spins are parallel out to 2.66 Å, and opposed in all of the Co–Fe pairs at 2.71 Å and in all of the Fe–Fe pairs at 2.78 Å. The real crystal's pattern can be another.", "Spin–orbit coupling is added to the collinear state by second variation. In r²SCAN the spin moments within atomic spheres are Fe ±2.26, Co ±1.06 μB. The magnetic atoms are taken to be those of Fe and Co.", "The easiest direction is [1 0 0.09]. Spins along [−0.02 0 1] cost 0.095 meV per magnetic atom more, and along b, the hardest, 0.204. The barrier between the first two is K = 0.83 MJ/m³, to within about 0.03 from the k-points and how they are summed.", "In meV per magnetic atom, the energy along [−0.02 0 1] less that along [1 0 0.09] is made of +0.110 from spin–orbit coupling in second variation with smearing, +0.005 from removing the smearing and −0.020 from the dipolar fields between the atoms (without a sample's shape). Half the change in each element's spin–orbit energy is Fe +0.071, Co +0.036, Ga +0.000, C +0.000. That splits what two elements cause together equally between them, and would add up to the first part if second order were exact.", "Orbital moments are means over a site's atoms, projected on orthogonalised (Löwdin) atomic orbitals, in second variation, and positive where parallel to the atom's spin.", "The dipolar part is summed over the spin density of the run without spin–orbit coupling. It leaves out each atom's field on itself, taking an atom to be all the points that lie nearest to it.", "In its projected form, r²SCAN sees the spin density only along the direction that is being tested, so a tilt of the spins away from that direction has no exchange field. Symmetry lets the spins cant when they lie along some of these directions. The projected form leaves out the energy of that canting, which can exceed the whole anisotropy, and reverse its sign.", "The finest k-mesh has 2,744 points. The directions' energies are summed on it by tetrahedra, which have no smearing but converge more slowly with the k-mesh. The density, the spin and orbital moments and the elements' shares have a Gaussian smearing of 0.1 eV. The PAW data and the cutoff, of 561 eV, are the defaults of the DFT code.", "The anisotropy is for 0 K, and includes the dipolar energy. We haven't tested the orbital moments against measurements. The anisotropy belongs to the distorted crystal, and can be quite different in space group P4/mmm, with which the relaxation began.", "The remaining notes are on the crystal's structure and ground state.", "The crystal's relaxation began in space group P4/mmm with 5 atoms in the primitive cell, and didn't keep that symmetry.", "Against the structure on which the magnetic orders were first compared, the lowest one's relaxation strains the crystal by up to 4.3%."]}, "run_times": {"this_property": ["r²SCAN single point (10 atoms, 7×7×7 k-mesh, spin-polarised): 21 s on 4 vCPUs (Intel Xeon).", "NumPy and SciPy, dipolar sum over the spin density: 2 s on 4 vCPUs (Intel Xeon).", "r²SCAN single point with force-theorem magnetic anisotropy, continued from the converged state (10 atoms, 7×7×7 k-mesh, 14×14×14 k-mesh for the non-self-consistent bands, spin-polarised): 5.6 min on 4 vCPUs (Intel Xeon).", "Together these used 24 vCPU-minutes."]}}